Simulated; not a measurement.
{"formula": "LaAg2BiO2S2", "space_group": "P4mm", "property": "orbital make-up of the electronic states", "method": {"name": "r²SCAN, with Löwdin's projections of the states", "program": "our DFT code", "known_error": "In our tests on 61 crystals, our DFT code and VASP agreed within 0.05 eV on a centre and 1 point on a share nine times in ten, but another choice of orbitals often changes a share by 10 to 60% of itself, and typically moves a centre by 0.1 eV, or by 0.3 for an early metal's d and 0.7 for a metal's p."}, "notes": ["Our DFT code projects the states on free atoms' orbitals, made orthogonal by Löwdin's method, and our own script averages over energy, so counts and shares are approximate.", "A shell's centre is the mean energy of the middle 80% of its filled states, over all its element's atoms, and its marks are the means around their 10% and 90% points. Its count includes its share of the bonds, so a formally empty shell has one too.", "What a shell has below the lowest energy that is counted, as in the 2s bands of N, O and F, is left out, so its count can be short.", "Energies are from the valence-band top, and states are counted down to −12 eV, or −17 for Bi 6s. A shell may have gaps between its marks, so its centre is a mean and needn't be a level. Weight in a distant band can pull a mark far out, and the centre too.", "The shares of the highest filled and the lowest empty state are means over any states that are degenerate with them. Those within 0.3 eV can differ, since a flatter band nearby can outweigh that state.", "The rest of the states lies in shells that aren't named, such as most elements' outer s, or in no orbital, as between the atoms. Most metals' empty p shells aren't projected on, so their neighbours' counts and shares take in part of that weight.", "The d shell of La is wide enough to take in part of the neighbours' states, so its weight in the filled states can be too high.", "The f shell of La is empty in the free atom, so its count is mixed in from other states, and its weight in the filled states depends much on the projection.", "These states are calculated without spin–orbit coupling, which would split Bi 6p.", "The remaining notes are on the crystal's structure and ground state.", "r²SCAN puts Cu's and Ag's filled d levels too high, so such a compound's gap is typically 0.6 to 1.1 eV too narrow, and can close.", "With spin–orbit coupling a gap in r²SCAN is usually too narrow, so it needn't be nearer the real one than the gap without."], "values": {"filled_shells": {"Ag 4d": {"electrons_per_atom": 9.8, "centre_eV": -3.47, "lower_mark_eV": -4.7, "upper_mark_eV": -1.5}, "La 5d": {"electrons_per_atom": 1.2, "centre_eV": -3.28, "lower_mark_eV": -5.0, "upper_mark_eV": -1.2}, "La 4f": {"electrons_per_atom": 0.2, "centre_eV": -2.39, "lower_mark_eV": -4.4, "upper_mark_eV": -0.7}, "Bi 6s": {"electrons_per_atom": 1.8, "centre_eV": -9.25, "lower_mark_eV": -11.1, "upper_mark_eV": -2.3}, "Bi 6p": {"electrons_per_atom": 1.4, "centre_eV": -4.16, "lower_mark_eV": -5.3, "upper_mark_eV": -1.7}, "O 2p": {"electrons_per_atom": 4.8, "centre_eV": -3.14, "lower_mark_eV": -5.2, "upper_mark_eV": -1.9}, "S 3p": {"electrons_per_atom": 4.9, "centre_eV": -2.26, "lower_mark_eV": -4.8, "upper_mark_eV": -0.3}}, "shares_within_0.3_eV_of_the_valence_band_top_percent": {"S 3p": 68, "Ag 4d": 21, "O 2p": 4, "Bi 6p": 2, "La 5d": 1, "Bi 6s": 1, "La 4f": 1, "the rest": 2}, "shares_within_0.3_eV_of_the_conduction_band_bottom_percent": {"Bi 6p": 49, "S 3p": 13, "Bi 6s": 2, "O 2p": 2, "Ag 4d": 1, "the rest": 31}, "shares_of_the_highest_filled_state_percent": {"S 3p": 77, "Ag 4d": 20, "O 2p": 1, "the rest": 1}, "shares_of_the_lowest_empty_state_percent": {"Bi 6p": 53, "S 3p": 11, "Bi 6s": 2, "Ag 4d": 2, "the rest": 33}}, "structure": {"cell": {"a": 4.009, "c": 9.15}, "sites": [["Ag", "2c", 0.5, 0, 0], ["La", "1a", 0, 0, 0.3606], ["Bi", "1b", 0.5, 0.5, 0.6311], ["O", "2c", 0.5, 0, 0.5055], ["S", "1a", 0, 0, 0.8138], ["S", "1b", 0.5, 0.5, 0.2036]], "relaxed_in": "r²SCAN", "starting_structure": "a calculated one from the Open Quantum Materials Database"}, "ground_state": {"method": "r²SCAN", "program": "our DFT code", "energy_above_hull_meV_per_atom": 48, "magnetic_order": "none"}, "run_times": {"this_property": ["Our DFT code, r²SCAN single point with density of states (8 atoms, 108 k-points, 1,176-point k-mesh for the density of states): 14 s on 16 vCPUs (AMD EPYC)."]}}